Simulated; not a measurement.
{"material": "amorphous Zn₆₆In₂₉Si₅ oxide", "nominal_atomic_percent": {"In": 13.21, "O": 54.44, "Si": 2.28, "Zn": 30.07}, "how_its_cells_were_made": "The learned potential PET-MAD-S 1.6 cooled 6 melts of about 101 atoms (starting temperature 2700 to 3200 K) at 60 to 210 K/ps, with its pressure corrected to DFT's, to 45% of their starting temperature, and then to 300 K in a few ps. VASP, in r²SCAN+rVV10 without spin, then relaxed each glass's atoms and volume at 0 K. Springs kept the hot anions from pairing. So fast a quench leaves more disorder than a real glass has, and the composition may really crystallise or unmix.", "cell": "Number 4 of 6. One cell's values scatter about the glass's.", "atoms_in_the_cell": {"In": 14, "O": 56, "Si": 2, "Zn": 31}, "structure": {"method": "A learned potential's quench, last relaxed in r²SCAN+rVV10 by our DFT code.", "cubic_cell_side_angstrom": 10.961, "positions_angstrom": {"In": [[1.26, 4.2, 6.05], [10.2, 2.1, 4.67], [4.34, 1.61, 6.3], [2.82, 3.03, 3.79], [6.02, 7.25, 5.55], [9.79, 10.87, 1.23], [5.51, 10.12, 3.75], [5.21, 8.76, 8.51], [10.63, 6.51, 8.31], [0.36, 7.84, 1.27], [7.43, 10.87, 10.15], [8.79, 7.83, 3.06], [5.17, 6.6, 0.05], [4.29, 1.41, 9.39]], "O": [[9.6, 8.31, 4.99], [0.73, 10.58, 8.14], [4.64, 6.0, 6.53], [3.29, 10.77, 10.47], [3.64, 5.12, 10.53], [2.41, 2.3, 5.79], [0.56, 6.69, 3.3], [1.13, 7.38, 6.8], [7.69, 6.34, 6.47], [2.38, 1.38, 2.68], [0.95, 7.64, 9.64], [9.31, 9.92, 10.35], [4.31, 2.65, 0.24], [5.06, 0.11, 7.79], [9.28, 7.43, 1.02], [2.7, 5.06, 4.66], [8.1, 0.48, 8.1], [10.18, 1.56, 2.59], [5.04, 2.92, 7.87], [7.89, 0.83, 1.06], [4.91, 2.88, 4.68], [10.86, 2.63, 6.77], [3.93, 8.25, 10.49], [5.94, 5.75, 4.05], [0.19, 0.96, 0.08], [5.6, 6.37, 8.98], [3.89, 0.01, 4.97], [1.25, 5.99, 0.9], [0.01, 4.5, 9.15], [9.57, 8.41, 8.1], [6.7, 0.46, 4.87], [4.47, 9.81, 1.83], [8.76, 6.25, 9.53], [8.41, 3.13, 4.9], [2.04, 9.12, 1.23], [2.49, 4.83, 7.76], [6.87, 8.5, 3.37], [10.41, 5.4, 6.38], [6.67, 8.94, 9.96], [6.6, 8.86, 6.8], [6.3, 1.61, 10.01], [9.6, 4.26, 1.25], [0.53, 3.65, 4.01], [8.77, 5.76, 3.59], [1.86, 9.18, 4.36], [3.4, 8.55, 7.54], [2.35, 1.76, 8.62], [0.34, 0.4, 5.15], [3.85, 6.97, 1.98], [6.72, 6.0, 1.22], [4.51, 8.34, 4.51], [3.33, 4.22, 2.12], [6.94, 3.04, 2.38], [1.77, 3.31, 0.15], [10.31, 9.35, 2.53], [7.92, 3.88, 8.04]], "Si": [[3.48, 9.53, 0.55], [3.26, 3.84, 0.56]], "Zn": [[6.84, 10.82, 6.73], [8.52, 5.71, 0.43], [0.17, 7.0, 5.17], [1.48, 8.82, 8.15], [2.87, 6.63, 6.85], [3.02, 8.47, 2.99], [7.32, 5.71, 8.32], [4.62, 4.76, 5.04], [2.09, 0.19, 4.1], [1.0, 1.85, 1.51], [7.17, 4.88, 2.85], [8.63, 4.97, 5.48], [1.46, 0.41, 9.8], [1.7, 3.51, 8.97], [10.47, 4.98, 3.0], [2.36, 6.64, 10.37], [6.77, 2.33, 4.27], [3.27, 9.26, 5.77], [5.56, 7.18, 2.77], [8.58, 8.14, 9.98], [4.52, 4.8, 8.14], [9.79, 10.35, 8.42], [6.97, 2.32, 8.29], [8.5, 8.15, 6.59], [6.13, 2.27, 0.86], [8.75, 2.56, 1.76], [9.72, 3.6, 7.9], [1.16, 1.11, 6.92], [0.17, 4.56, 0.12], [2.35, 5.86, 2.77], [10.87, 9.65, 4.42]]}}, "density": {"method": "The volume that VASP's r²SCAN+rVV10 gave after the learned potential's quench.", "known_error": "It was 4% from the measured density (root mean square) in 45 oxide glasses and dense films.", "g_per_cm3": 5.78}, "thermal_conductivity": {"method": "Calculated by the harmonic theory of Allen and Feldman, in r²SCAN+rVV10 without spin, by our plane-wave PAW DFT code. That relaxed the cell's atoms again at its volume, to 0.003 eV/Å, and found its force constants by perturbation theory, at 500 eV and Γ. They were interpolated to 4×4×4 wavevectors, with the long-ranged forces of the Born charges. A mode's diffusivity sums its couplings to the others by the heat flux, and we gave that sum's delta function a Gaussian's standard deviation of 0.92 meV, which is four spacings of the lower half of the modes. The modes have Bose–Einstein statistics, and the structure is frozen at every temperature. Anharmonicity, the long free paths of sound waves, any electrons' heat and a film's interfaces are left out.", "known_error": "It usually reads low, and it failed its check on films. For about 55 bulk oxide glasses at room temperature, it gave a median 0.8 of the measured value, and 0.65 to 1.1 for eight in ten. About a quarter of those were measured as diffusivities, which we multiplied by our own heat capacities. For 19 oxide and nitride films the median was 0.8 too, but that range was 0.5 to 1.6, and it predicted the changes between one laboratory's films no better than assuming none. In–Zn and In–Ga–Zn oxides read 0.45 to 0.75, and no oxide of Hf or Zr could be checked. Other temperatures are nearly unchecked, and the cold values can be much lower still, as Si₃N₄'s was at 100 K.", "at_300_k_w_per_m_k": 0.728, "along_x_y_and_z_at_300_k_w_per_m_k": [0.715, 0.749, 0.721], "by_temperature_w_per_m_k": {"100 K": 0.43, "150 K": 0.553, "200 K": 0.635, "250 K": 0.691, "300 K": 0.728, "400 K": 0.773, "500 K": 0.797, "600 K": 0.811}}, "dielectric_response": {"method": "Perturbation theory in r²SCAN+rVV10 by our DFT code, on a shifted 2×2×2 mesh, with the ions' part from the harmonic modes at Γ. One soft mode can dominate that part in a cell.", "known_error": "These weren't themselves checked against measurements. In 356 oxide cells both constants were a median 2% above those of a method in VASP, whose static constant erred by about 25% against measured oxides. That one was 1.6 to 1.8 times too high for five of nine films with much La or Zr, and only 0.4 to 0.6 of the four highest measured constants, those of Nb₂O₅, SrTa₂O₆, LaLuO₃ and a bismuth borate.", "electronic_dielectric_constant": 4.23, "static_dielectric_constant": 14.4, "mean_born_charges_e": {"In": 3.13, "O": -2.06, "Si": 3.38, "Zn": 2.09}}, "notes_on_the_results": {"remarks": ["1 of the 6 melts showed Bragg peaks at first, and ended amorphous only when cooled again, faster."]}, "run_times": ["r²SCAN+rVV10 relaxation, perturbation theory with a field and Allen–Feldman sums in our DFT code (103 atoms): 844 s on 16 vCPUs (AMD EPYC)."]}